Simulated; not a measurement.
{"film": "amorphous In–Ga–Zn oxide (In:Ga:Zn = 1:3:6)", "defect": "an oxygen vacancy", "method": "Plane-wave PAW DFT in VASP 6.6.1, with the potentials In_d, Ga_d_GW, Zn, O and H, at 450 eV, in a periodic amorphous cell of about 72 metal atoms, made self-consistent at the one k-point (¼, ¼, ¼). Each run begins with a rough one in PBEsol, which in a charged cell gives a BRMIX warning, as it starts from neutral atoms. Every run is a single point at a structure that r²SCAN relaxed in our DFT code, in a cell that a learned potential had quenched. A defect's structure is a minimum from a search about one site. It needn't be the lowest there, nor its charge the stable one. The cell has one defect for about 100 O, and a uniform background cancels any charge. Its O are matched to the perfect film's by the least movement, which also names any vacant site, and a distance from the defect is from the nearest of that site and its H. The O K edge is the absorption of X-rays by one O's 1s electron, in the dipole approximation, as the mean of three polarisations. The cell is made self-consistent, without spin, with a whole 1s electron or half of one taken from that O and from the cell, in the meta-GGA r²SCAN or LAK. With that density held, the empty levels are found at four special k-points. A line's energy is its level, plus the cost in total energy of the whole hole in the same functional, plus one constant for each method, which puts crystalline ZnO's highest peak at 537.6 eV, the median of seven published spectra, which span 1.1 eV. Lines are Gaussians, 1 eV wide at half height, and there are no vibrations or excitations of a second electron. Everything is for 528 to 548 eV. The edge is where the cross-section first reaches 0.25 Mb, the mean energy is weighted by it, and a peak is a maximum that stands out by 3% of the highest. An initial-state shift is the depth of r²SCAN's 1s level with no hole, less the mean in the perfect cell. For that, the levels of the half of the atoms that lie furthest from the defect are aligned with the perfect cell's. The O is the hydroxyl's, or at a vacancy the one within 4 Å whose level the vacancy changes most, up or down. It's compared with the O at the same site of the perfect film. A film's spectrum would be the mean over all its O. In, Ga and Zn count as bonded to O within 2.65, 2.35 and 2.5 Å, and to H within 2.45, 2.2 and 2.25, and H to O within 1.3.", "film's_making": "The film is modelled by 8 cubic, periodic and stoichiometric cells of 154 atoms, with no surface and no hydrogen of their own. A learned potential cooled each from a melt, at 10 K/ps from 1,900 to 700 K, at no pressure. r²SCAN relaxed the cells to zero pressure, though a cube keeps a shear stress of about 1 GPa, and aged them: it put a vacancy (neutral, and +2) or a proton at each O, or a hydride beside each metal atom, relaxed, undid that and relaxed again, and kept any form that was over 0.04 eV lower with no O–O or metal–metal bond. A wider search can still find lower ones. A sputtered or ALD film isn't made so, and its structure may differ.", "known_errors": "At three sites in r²SCAN with a whole hole, a 3×3×3 mesh in place of the four k-points changed the cross-section by 1% on average, and moved the edge and peaks by at most 0.1 eV, though a faint peak can come or go. No larger cell was tried, and no second code has repeated a spectrum.", "lab_check": "Six measured peaks of crystalline β-Ga₂O₃, In₂O₃ and Mg(OH)₂ were compared with our nearest ones. On the scale that we had fixed beforehand, from the highest peaks of ZnO and MgO, r²SCAN's with a whole hole were 1.0 eV off on average, or 30% of the peaks' spacing, which misses our bar of 15%. That matched different peaks of MgO, so after seeing the spectra we set the scale here on ZnO alone. On it the miss is 0.5 eV (15%) with a whole hole in either functional, which is no fresh test. Half a hole does as well on the oxides, but gives no separate first peak in the hydroxide. The heights weren't checked, and we found no measured spectrum of a film like these or of a defect.", "series": "O K edges: oxygen vacancies in amorphous In–Ga–Zn oxide (In:Ga:Zn = 1:3:6)", "cell": {"name": "cell 1, site 139", "atoms_with_no_defect": "In7 Ga21 Zn42 O84", "side_Å": 12.53, "film's_density_g/cm³": 5.44}, "charge": "0", "metals_about_the_vacant_site_in_the_perfect_film": "InGaZn", "atoms_within_4_Å_of_the_defect_or_described_below,_by_their_numbers_in_this_cell,_xyz_in_Å": "the vacant site: 0.00 0.00 0.00; Ga 9: 1.59 0.69 0.22; In 2: -1.48 0.44 0.85; Zn 51: -0.73 -2.34 0.01; O 125: -1.79 1.00 -1.78; O 145: 0.67 -2.45 1.20; O 121: -2.38 -1.70 0.89; O 104: -0.98 -0.31 2.89; O 142: 1.93 1.25 2.04; O 95: 3.04 -0.40 -0.29; Zn 37: 0.20 1.22 3.07; O 81: -1.35 2.39 2.07; O 119: 2.60 2.28 -0.35; O 87: 0.42 2.13 -2.73; Zn 66: 0.40 -1.76 3.00; Ga 16: -1.11 2.79 -1.89; In 6: -0.66 0.50 -3.57; O 106: -0.12 -1.47 -3.36; O 115: -3.54 0.82 0.64; O 132: -0.54 3.73 -0.41; O 83: -1.58 -3.37 -1.34", "O": "atom 145", "is": "the most changed O within 4 Å", "neighbours_(and_how_many_O_each_metal_has)": "Zn at 1.85 Å (3 O), Zn at 1.90 Å (4 O), Zn at 1.94 Å (4 O)", "from_the_defect_Å": 2.81, "in_the_perfect_film": "Zn at 1.86 Å (4 O), Zn at 1.90 Å (4 O), Zn at 1.92 Å (4 O)", "moved_from_there_Å": 0.11, "initial-state_shift_in_r²SCAN_eV": -0.17, "of_which_the_change_from_the_perfect_film_eV": 0.52, "absorption_in_the_perfect_film": {"cross-section_in_Mb_at_every_0.5_eV_from_528_eV": {"r²SCAN, whole hole": "0.00 0.00 0.00 0.00 0.00 0.02 0.07 0.19 0.40 0.62 0.74 0.76 0.83 0.88 0.85 0.82 0.77 0.81 0.84 0.78 0.68 0.62 0.51 0.46 0.44 0.39 0.40 0.44 0.46 0.48 0.47 0.41 0.35 0.31 0.31 0.32 0.34 0.36 0.35 0.35 0.40", "r²SCAN, half a hole": "0.00 0.00 0.00 0.01 0.02 0.05 0.12 0.24 0.39 0.54 0.62 0.70 0.80 0.84 0.89 0.87 0.90 1.01 1.03 0.96 0.91 0.80 0.70 0.64 0.53 0.49 0.52 0.54 0.58 0.61 0.57 0.49 0.42 0.37 0.36 0.37 0.39 0.38 0.37 0.40 0.44", "LAK, whole hole": "0.00 0.00 0.00 0.00 0.01 0.03 0.10 0.26 0.49 0.69 0.76 0.75 0.81 0.82 0.79 0.77 0.74 0.80 0.82 0.74 0.66 0.60 0.49 0.44 0.42 0.38 0.39 0.42 0.43 0.45 0.45 0.40 0.33 0.30 0.30 0.32 0.34 0.35 0.34 0.35 0.40"}, "peaks_in_eV_(and_Mb)": {"r²SCAN, whole hole": "534.4 (0.88), 536.9 (0.84), 542.7 (0.48)", "r²SCAN, half a hole": "536.8 (1.04), 542.5 (0.61)", "LAK, whole hole": "534.2 (0.83), 536.8 (0.82), 542.8 (0.46)"}, "edge_eV": {"r²SCAN, whole hole": 531.66, "r²SCAN, half a hole": 531.53, "LAK, whole hole": 531.49}, "mean_energy_eV": {"r²SCAN, whole hole": 538.45, "r²SCAN, half a hole": 538.68, "LAK, whole hole": 538.34}}, "absorption_with_the_defect": {"cross-section_in_Mb_at_every_0.5_eV_from_528_eV": {"r²SCAN, whole hole": "0.00 0.00 0.00 0.00 0.00 0.05 0.18 0.32 0.40 0.54 0.77 0.87 0.86 0.88 0.87 0.85 0.78 0.74 0.74 0.70 0.60 0.54 0.48 0.38 0.37 0.39 0.37 0.39 0.43 0.46 0.46 0.45 0.40 0.36 0.37 0.39 0.39 0.40 0.38 0.35 0.36", "r²SCAN, half a hole": "0.00 0.00 0.00 0.00 0.02 0.09 0.22 0.34 0.42 0.60 0.73 0.75 0.83 0.88 0.96 0.97 0.92 0.98 1.01 0.89 0.78 0.71 0.59 0.52 0.50 0.45 0.45 0.49 0.53 0.56 0.55 0.50 0.43 0.41 0.43 0.45 0.46 0.43 0.39 0.38 0.41", "LAK, whole hole": "0.00 0.00 0.00 0.00 0.01 0.08 0.23 0.34 0.42 0.59 0.81 0.87 0.85 0.85 0.81 0.78 0.72 0.71 0.73 0.68 0.57 0.52 0.46 0.37 0.37 0.38 0.37 0.37 0.41 0.44 0.44 0.43 0.38 0.35 0.36 0.37 0.38 0.39 0.36 0.34 0.35"}, "peaks_in_eV_(and_Mb)": {"r²SCAN, whole hole": "534.7 (0.88), 542.6 (0.47), 546.4 (0.40)", "r²SCAN, half a hole": "535.3 (0.98), 536.8 (1.02), 542.7 (0.56), 545.9 (0.46)", "LAK, whole hole": "533.4 (0.88), 542.6 (0.44), 546.3 (0.39)"}, "edge_eV": {"r²SCAN, whole hole": 531.22, "r²SCAN, half a hole": 531.09, "LAK, whole hole": 531.08}, "mean_energy_eV": {"r²SCAN, whole hole": 538.42, "r²SCAN, half a hole": 538.54, "LAK, whole hole": 538.31}}, "change_from_the_perfect_film_eV": {"edge": {"r²SCAN, whole hole": -0.44, "r²SCAN, half a hole": -0.44, "LAK, whole hole": -0.41}, "mean energy": {"r²SCAN, whole hole": -0.03, "r²SCAN, half a hole": -0.14, "LAK, whole hole": -0.03}}, "run_times": ["r²SCAN ground state, with core levels and field gradients, in VASP, 2 runs (153 to 154 atoms): 414 to 429 s each on 16 vCPUs (Intel Xeon).", "r²SCAN single point with a core hole, and its absorption at that density, in VASP, 2 runs (153 to 154 atoms): 1,386 to 1,490 s each on 16 vCPUs (Intel Xeon).", "r²SCAN single point with half a core hole, and its absorption at that density, in VASP, 2 runs (153 to 154 atoms): 1,282 to 1,424 s each on 16 vCPUs (Intel Xeon).", "LAK single point with a core hole, and its absorption at that density, in VASP, 2 runs (153 to 154 atoms): 1,590 to 1,615 s each on 16 vCPUs (AMD EPYC).", "LAK ground state, with core levels and field gradients, in VASP, 2 runs (153 to 154 atoms): 646 to 978 s each on 16 vCPUs (AMD EPYC, Intel Xeon)."]}